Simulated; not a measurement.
{"formula": "La2Cu4AuGe3", "space_group": "P-4m2", "property": "plasma frequency and Fermi velocity", "method": {"name": "r²SCAN", "program": "The DFT code and BoltzTraP2 26.3.1", "known_error": "In our tests on 28 metals, its plasma frequencies missed the measured ones by 13% in the median and were mostly too high, most of all in the magnets Fe and FeSn, at 1.7 and 2.6 times the measured."}, "notes": ["BoltzTraP2 interpolated the bands from 288 irreducible k-points. The sums over the Fermi surface are at 300 K, without spin–orbit coupling. The plasma frequency is Drude's, unscreened. All electrons are taken to have one mean free path λ, which isn't calculated. Correlations that make electrons heavier are left out."], "structure": {"cell": {"a": 4.303, "c": 9.945}, "sites": [["La", "2g", 0, 0.5, 0.2425], ["Cu", "1a", 0, 0, 0], ["Cu", "1b", 0.5, 0.5, 0], ["Cu", "2g", 0, 0.5, 0.6327], ["Au", "1c", 0.5, 0.5, 0.5], ["Ge", "1d", 0, 0, 0.5], ["Ge", "2g", 0, 0.5, 0.8731]], "relaxed_in": "r²SCAN", "starting_structure": "a calculated one from the Alexandria database"}, "values": {"plasma_frequency_eV": 4.22, "rms_fermi_velocity_1e5_m_per_s": 5.95, "resistivity_times_mean_free_path_1e-16_ohm_m2": 18.6, "lowest_plasma_frequency_eV": 3.21, "highest_plasma_frequency_eV": 4.64, "resistivity_times_mean_free_path_along_best_axis_1e-16_ohm_m2": 15.9, "resistivity_times_mean_free_path_along_worst_axis_1e-16_ohm_m2": 28.1}, "ground_state": {"method": "r²SCAN", "program": "dft", "energy_above_hull_meV_per_atom": 53, "magnetic_order": "none"}, "notes_on_the_results": {"notes": ["The plasma frequency is 4.64 eV in the ab plane and 3.21 along c, with a root mean square of 4.22. On their own k-mesh, these sums have 0.35 states per eV and atom at the Fermi level.", "The resistivity times λ is 15.9 × 10⁻¹⁶ Ω m² in the ab plane and 28.1 along c, with a harmonic mean of 18.6."]}, "run_times": {"this_property": ["r²SCAN single point with band energies (10 atoms, 256 k-points, bands at 50 k-points): 29 s on 4 vCPUs (AMD EPYC).", "r²SCAN single point with band energies, 4 runs (10 atoms, 256 k-points): from 11 s (bands at 126 k-points) to 39 s (bands at 320 k-points) on 16 vCPUs (AMD EPYC), summing to 1.7 min.", "BoltzTraP2, band interpolation and Boltzmann transport, 3 runs (10 atoms, 5 bands): from 4 s (50 irreducible k-points) to 4 s (288 irreducible k-points) on 4 vCPUs (AMD EPYC), summing to 12 s.", "Together these used 30 vCPU-minutes."]}}